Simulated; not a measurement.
{"formula": "CaZn2F6", "space_group": "P-31m", "property": "band gap", "method": {"name": "HSE06, without phonons or spin–orbit coupling, but for the values that name the coupling", "program": "dft"}, "notes": ["HSE06's band edges were sought on its k-mesh, at points where the ground state's bands lie at or near their edges, and where its own levels pointed to a narrower gap. So a place that symmetry doesn't fix is usually taken from those bands, and is only rough.", "Coordinates of k are in the reciprocal axes of the conventional cell."], "values": {"band_gap_eV": 7.25, "gap_type": "indirect", "valence_top_at": "near k = (0.66, −0.33, 0.1)", "conduction_bottom_at": "Γ", "least_direct_gap_eV": 7.54, "least_direct_gap_at": "Γ", "band_gap_with_spin_orbit_eV": 7.25}, "structure": {"cell": {"a": 5.25, "c": 4.883}, "sites": [["Ca", "1a", 0, 0, 0], ["Zn", "2d", "1/3", "2/3", 0.5], ["F", "6k", 0.3516, 0, 0.2746]], "relaxed_in": "r²SCAN", "starting_structure": "a calculated one from the Alexandria database"}, "ground_state": {"method": "r²SCAN", "program": "dft", "energy_above_hull_meV_per_atom": 17, "band_gap_eV": 5.48, "magnetic_order": "none"}, "notes_on_the_results": {"notes": ["Spin–orbit coupling doesn't change the gap in r²SCAN on this structure, and so is taken not to change HSE06's."], "on_the_method": {"known_error": "In our tests on 19 halides to which it gave over 6 eV, HSE06 was 2 eV narrower than the measured gap on average."}}, "run_times": {"this_property": ["HSE06 single point with band energies (9 atoms, 4×4×4 k-mesh, bands at 1 k-point): 12 s on 16 vCPUs (AMD EPYC).", "r²SCAN+SOC single point with band energies (9 atoms, 96 k-points, with a search for the band edges over many further k-points): 7 s on 16 vCPUs (AMD EPYC).", "Together these used 5.1 vCPU-minutes.", "Of these, the runs added for a study of the band edges with spin–orbit coupling (methods run: r²SCAN+SOC) used 1.9 vCPU-minutes.", "A calculation may also rest on runs that weren't added for it."]}}